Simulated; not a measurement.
{"formula": "Hf8MnCo2", "space_group": "C2/m", "property": "relaxed structure and formation energy", "method": {"name": "r²SCAN", "program": "dft", "known_error": "On alloys and other crystals with few anions or none in our tests, it missed measured formation enthalpies by 0.05 eV per atom and volumes by 1.5% on average. Its competing phases and elements may have used any of our builds. Put on one zero, their energies agreed within 0.13 meV per atom in nine of ten, but about one magnetic run in fifty ended in another state."}, "notes": ["A learned potential took the relaxation's first steps, and DFT finished it. No distortion of lower symmetry was looked for, except any that an order of spins or orbitals brings, so the crystal may be unstable against one.", "The values with spin–orbit coupling rest on a further run, with no atom moved. All the others leave it out.", "The hull is built from a list of measured and predicted phases of these elements, in the same method. Most of those were relaxed by a learned potential and then loosely by DFT, which in a few left the potential's cell as it was.", "In our tests the cohesive energies of 22 transition metals missed by 0.4 eV per atom on average, and a compound carries its elements' errors in proportion.", "The states at the Fermi level are averaged over about 0.1 eV.", "A label such as Hf1 counts that element's sites, in the structure's order.", "The formation energy is relative to hcp Hf, antiferromagnetic δ-Mn (lower in r²SCAN than its usual form) and ferromagnetic fcc Co (lower in r²SCAN than its usual form).", "Our list of phases has no other structure of this formula, so none was compared.", "r²SCAN puts the magnetic metals Cr, Fe and Co too low in energy beside many of their compounds, so one that has been made can seem unstable, most of all where that element is among its competing phases. In our tests, the formation energies of CoSb, Co₂P, Zr₂Co, HfCo₂, FeGe, FeSi and Cr₃Si lay about 0.1 to 0.2 eV per atom above measured ones, but those of Pt's alloys with Cr or Fe (CrPt₃, FePt, FePt₃ and Fe₃Pt) lay about as far below."], "structure": {"cell": {"a": 15.167, "b": 4.614, "c": 5.996, "beta": 100.94}, "sites": [["Hf", "4i", 0.0891, 0, 0.4451], ["Hf", "4i", 0.1672, 0, 0.9647], ["Hf", "4i", 0.3073, 0, 0.6774], ["Hf", "4i", 0.4657, 0, 0.2387], ["Mn", "2a", 0, 0, 0], ["Co", "4i", 0.2944, 0, 0.2703]], "relaxed_in": "r²SCAN", "before_relaxation": {"source": "a calculated one from the Alexandria database", "space_group": "C2/m", "cell": {"a": 15.279, "b": 4.594, "c": 6.047, "beta": 100.74}, "sites": [["Hf", "4i", 0.0892, 0, 0.4465], ["Hf", "4i", 0.1666, 0, 0.9649], ["Hf", "4i", 0.3056, 0, 0.6762], ["Hf", "4i", 0.467, 0, 0.2389], ["Mn", "2a", 0, 0, 0], ["Co", "4i", 0.2961, 0, 0.2698]]}}, "values": {"formation_energy_eV_per_atom": -0.061, "energy_above_hull_meV_per_atom": 115, "cohesive_energy_eV_per_atom": 5.84, "band_gap_eV": 0.0, "states_at_fermi_level_per_eV_per_atom": 0.72, "unenhanced_sommerfeld_coefficient_mJ_per_K2_per_mol_of_atoms": 1.71, "density_g_per_cm3": 12.9, "volume_Å3_per_atom": 18.73, "magnetic_order": "none", "formation_energy_with_spin_orbit_eV_per_atom": -0.067, "band_gap_with_spin_orbit_eV": 0.0, "states_at_fermi_level_with_spin_orbit_per_eV_per_atom": 0.73, "dimensions_of_bonding": 3, "is_polar": false, "nearest_neighbours_Å": {"Hf–Co": 2.4, "Hf–Mn": 2.58}, "neighbours": {"Hf1": "1 Mn at 2.75 Å, 10 Hf at 2.90 to 3.34 Å and 2 Co at 3.20 Å", "Hf2": "3 Co (1 at 2.40 and 2 at 2.82 Å), 1 Mn at 2.58 Å and 9 Hf at 2.98 to 3.38 Å", "Hf3": "3 Co (1 at 2.41 and 2 at 2.83 Å) and 10 Hf at 2.96 to 3.75 Å [1 more Co at 3.60 Å]", "Hf4": "1 Co at 2.64 Å, 2 Mn at 2.81 Å and 10 Hf at 3.08 to 3.75 Å", "Mn": "8 Hf (2 at 2.58, 2 at 2.75 and 4 at 2.81 Å) [cube]", "Co": "9 Hf (7 at 2.40 to 2.83 and 2 at 3.20 Å)"}, "shortest_distances_of_other_pairs_Å": {"Co–Co": 4.0}, "lowest_mixture_of_other_formulas": [{"formula": "Hf", "share_of_atoms": 0.5}, {"formula": "HfCo", "space_group": "Pm-3m", "share_of_atoms": 0.364, "formation_energy_eV_per_atom": -0.412, "structure_is_from": "the Materials Project"}, {"formula": "HfMn2", "space_group": "P6_3/mmc", "share_of_atoms": 0.136, "formation_energy_eV_per_atom": -0.192, "structure_is_from": "the Materials Project"}], "energy_above_that_mixture_meV_per_atom": 115}, "notes_on_the_results": {"notes": ["No lower state came from starting with parallel or opposed spins."]}, "run_times": {"relaxation_and_ground_state": ["The learned potential PET-OMat, first guess at the structure, which DFT may not use (11 atoms): 15 s on 4 vCPUs (Intel Xeon).", "r²SCAN single point, 3 runs (11 atoms): from 42 s to 53 s (both of those: 240 k-points, light settings) on 4 vCPUs (Intel Xeon), summing to 2.4 min.", "r²SCAN single point, 21 runs: from 9 s (11 atoms, 240 k-points, spin-polarised, light settings) to 3.4 min (22 atoms, 120 k-points, spin-polarised, light settings) on 16 vCPUs, summing to 21 min.", "r²SCAN relaxation, 5 runs: from 34 s (11 atoms, 196 k-points, spin-polarised, 8 steps) to 2.9 min (22 atoms, 96 k-points, spin-polarised, 12 steps) on 16 vCPUs, summing to 6.5 min.", "r²SCAN single point with band energies (11 atoms, 240 k-points, bands at 314 k-points): 42 s on 16 vCPUs (Intel Xeon).", "r²SCAN single point with density of states (11 atoms, 100 k-points, 800-point k-mesh for the density of states): 9 s on 16 vCPUs (AMD EPYC).", "r²SCAN+SOC single point with density of states (11 atoms, 100 k-points, 800-point k-mesh for the density of states): 36 s on 16 vCPUs (AMD EPYC).", "Together these used 8.0 vCPU-hours."]}}